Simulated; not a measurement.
{"formula": "Ti2O3", "space_group": "R-3c", "property": "sound speeds, the Debye temperature, and rough estimates of the thermal conductivity", "method": {"name": "Christoffel's equation for sound, starting from the crystal as relaxed in vdW-DF3-opt2", "program": "VASP 6.6.1", "run_in": "vdW-DF3-opt2", "by_quantity": ["Debye temperature, longitudinal speed of sound, transverse speed of sound: vdW-DF3-opt2, from the elastic constants"], "in_general": "The elastic constants, from strained cells in the ground state's own method, give the speeds and the Debye temperature. Cahill's model gives the conductivity of a glass, and Slack's formula a rough one for the crystal, with no scattering calculated and the anharmonicity guessed from Poisson's ratio. In our test on 51 measured crystals, with r²SCAN's elastic constants, Slack's was typically off by a factor of 2.6, either way. The ground state's own program gives the stresses. Our own scripts fit the elastic constants to them, and apply the published formulas."}, "structure": {"cell": {"a": 5.073, "c": 13.878}, "sites": [["Ti", "12c", 0, 0, 0.1545], ["O", "18e", 0.3125, 0, 0.25]], "relaxed_in": "vdW-DF3-opt2", "starting_structure": "a measured one from the Crystallography Open Database"}, "values": {"longitudinal_sound_speed_of_a_polycrystal_in_km/s": 8.63, "shear_sound_speed_of_a_polycrystal_in_km/s": 4.38, "Debye_mean_of_the_sound_speeds_in_km/s": 4.91, "highest_sound_speed_in_any_direction_in_km/s": 8.82, "lowest_sound_speed_in_any_direction_in_km/s": 4.16, "acoustic_impedance_of_a_polycrystal_in_MRayl": 40.0, "Debye_temperature_from_the_elastic_constants_in_K": 671, "least_lattice_thermal_conductivity_at_300_K_by_Cahill's_model_in_W/(m_K)": 1.47, "lattice_thermal_conductivity_at_300_K_by_Slack's_formula_in_W/(m_K)": null}, "notes_on_the_results": {"notes": ["Sound, from the elastic constants by VASP's vdW-DF3-opt2: in a polycrystal 8.63 km/s lengthwise and 4.38 in shear, from a bulk modulus of 226 GPa, a shear modulus of 88.9 GPa and a density of 4.63 g/cm³. Its acoustic impedance is 40.0 MRayl.", "The three waves' speeds in km/s are 8.65, 4.65 and 4.26 along a; 8.29, 4.57 and 4.57 along c. Over all directions they range from 4.16 to 8.82.", "Debye temperature: 671 K, from a mean speed of 4.91 km/s, which is over the single crystal's directions and weights the slowest waves most.", "Cahill's model gives 1.47 W/(m K) at 300 K for the conductivity that its lattice would have as a glass, which is roughly the least that it could have.", "In vdW-DF3-opt2 it is a metal, whose electrons carry and scatter heat, so Slack's estimate is left out."]}, "run_times": {"this_calculation": ["The learned potential PET-OMat, finite-difference Hessian to precondition DFT's relaxation, 4 runs (10 atoms): 11 to 14 s each on 4 vCPUs (Intel Xeon), summing to 49 s.", "VASP, vdW-DF3-opt2 relaxation in a fixed cell for the elastic constants, 4 runs (10 atoms, 12×12×12 k-mesh): from 21 min to 31 min (both of those: 4 steps) on 16 vCPUs, summing to 1.7 h.", "Together these used 27 vCPU-hours."]}}